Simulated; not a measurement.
{"formula": "CaY4S6", "space_group": "Cmcm", "property": "band gap", "method": {"name": "HSE06, without phonons or spin–orbit coupling", "program": "dft", "known_error": "In our tests HSE06 closed several narrow gaps, of up to 0.3 eV, and an optical one of 0.75 eV. A zero can also be false where the real crystal has a lower symmetry."}, "notes": ["The calculation keeps the crystal's symmetry, so it could miss a gap that needs orbitals or charges to order, or atoms to pair."], "structure": {"cell": {"a": 3.888, "b": 12.903, "c": 19.998}, "sites": [["Ca", "4c", 0, 0.1565, 0.25], ["Y", "8f", 0, 0.0939, 0.6313], ["Y", "8f", 0, 0.363, 0.5414], ["S", "4a", 0, 0, 0], ["S", "4c", 0, 0.8112, 0.25], ["S", "8f", 0, 0.2717, 0.0855], ["S", "8f", 0, 0.4546, 0.6639]], "relaxed_in": "r²SCAN", "starting_structure": "a calculated one from the Alexandria database"}, "values": {"band_gap_eV": 0.0}, "ground_state": {"method": "r²SCAN", "program": "dft", "energy_above_hull_meV_per_atom": 32, "band_gap_eV": 0.0, "magnetic_order": "none"}, "run_times": {"this_property": ["HSE06 single point with band energies (22 atoms, 40 k-points, bands at 7 k-points): 38 s on 32 vCPUs (AMD EPYC)."]}}